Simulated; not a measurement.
{"formula": "Na2CdSnS4", "space_group": "I-4", "property": "an insulator's quasiparticle gap, as photoemission measures it", "method": {"name": "G₀W₀, starting from the crystal as relaxed in r²SCAN+rVV10", "program": "dft", "settings": {"start": "HSE06"}, "as_run": ["G₀W₀ from HSE06, by the DFT code, on the structure that r²SCAN+rVV10 relaxed in the DFT code, with the screening's full dependence on frequency and without spin–orbit coupling or phonons."], "by_quantity": ["band gap, least direct gap: G₀W₀ from HSE06"], "in_general": "One step of many-body perturbation theory corrects a starting functional's band edges for screened exchange and correlation. Excitons, phonons and spin–orbit coupling, which usually lower absorption edges, are left out. Started from r²SCAN it averaged 0.1 eV above 24 simple solids' measured gaps, and started from HSE06 0.3, scattering by 0.2. From r²SCAN, shallow filled d levels left gaps too narrow, by 1.4 eV in CuCl and 0.5 in ZnO, probably partly because our basis is incomplete. The DFT code calculates the quasiparticle levels. Our own scripts extrapolate them in plane waves and k-points, interpolate the corrections onto the crystal's denser bands, and for heavy atoms may estimate spin–orbit coupling from its effect in r²SCAN."}, "notes": ["G₀W₀ from HSE06, by the DFT code, on the structure that r²SCAN+rVV10 relaxed in the DFT code, with the screening's full dependence on frequency and without spin–orbit coupling or phonons."], "structure": {"cell": {"a": 6.538, "c": 9.685}, "sites": [["Na", "2a", 0, 0, 0], ["Na", "2c", 0, 0.5, 0.25], ["Cd", "2b", 0, 0, 0.5], ["Sn", "2d", 0, 0.5, 0.75], ["S", "8g", 0.2122, 0.2657, 0.6243]], "relaxed_in": "r²SCAN+rVV10", "starting_structure": "a calculated one from the Materials Project"}, "values": {"band_gap_by_G₀W₀_from_HSE06_in_eV": 3.82, "least_direct_gap_by_G₀W₀_from_HSE06_in_eV": 3.82, "excess_of_the_least_direct_gap_over_the_band_gap_by_G₀W₀_from_HSE06_in_eV": 0}, "notes_on_the_results": {"notes": ["Band gap by G₀W₀: 3.82 eV, direct, at Γ.", "In HSE06, G₀W₀'s two edge states lie 2.97 eV apart. With bare exact exchange in place of HSE06's exchange and correlation they would lie 8.9 eV apart, so screening takes back 5.0 eV. The quasiparticles' weights Z are 0.78 at the top and 0.82 at the bottom.", "Convergence: 32 k-points, with the screening and the empty bands cut off at 100 eV, give an unconverged 3.72 eV. Extrapolating the mesh, from 16 and 32 points, changes that by −0.01 eV. Extrapolating the basis, by runs with harder PAW files and cutoffs of up to 260 eV on a coarser mesh, from r²SCAN, and by a remainder that is fitted to higher cutoffs in small cells, changes it by +0.10 eV. The numerical error is about ±0.06 eV, mostly from the basis.", "Spin–orbit coupling changes r²SCAN's gap by under 0.02 eV."], "on_the_method": {"caveats": ["The numerical error is about ±0.06 eV, mostly from the basis."], "uncertainty_of_the_calculation": {"band gap": "0.06 eV"}}}, "run_times": {"this_calculation": ["G₀W₀@HSE06 quasiparticle energies with their ground state (8 atoms, 16 k-points, 508 bands, 100 eV screening cutoff): 63 s on 4 vCPUs (AMD EPYC).", "G₀W₀@HSE06 quasiparticle energies with their ground state (8 atoms, 32 k-points, 508 bands, 100 eV screening cutoff): 63 s on 16 vCPUs (Intel Xeon).", "G₀W₀@r²SCAN quasiparticle energies with their ground state, 3 runs (8 atoms, 4 k-points): from 7 s (508 bands, 100 eV screening cutoff) to 23 s (1,038 bands, 165 eV screening cutoff) on 4 vCPUs (AMD EPYC), summing to 41 s.", "G₀W₀@r²SCAN quasiparticle energies with their ground state (8 atoms, 4 k-points, 2,013 bands, 260 eV screening cutoff): 43 s on 16 vCPUs (Intel Xeon).", "r²SCAN+rVV10 single point with band energies (8 atoms, 48 k-points, bands at 12 k-points): 9 s on 4 vCPUs (AMD EPYC).", "r²SCAN single point, 2 runs (8 atoms): 8 s (48 k-points) and 17 s (192 k-points) on 4 vCPUs (AMD EPYC).", "r²SCAN single point with band energies, 2 runs (8 atoms, 48 k-points): 14 s (bands at 5 k-points) and 18 s (bands at 109 k-points) on 4 vCPUs (AMD EPYC).", "r²SCAN+SOC single point with band energies (8 atoms, 48 k-points, with a search for the band edges over many further k-points): 20 s on 16 vCPUs (AMD EPYC).", "Together these used 45 vCPU-minutes."]}}